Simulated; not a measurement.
{"formula": "ErCoSi2", "space_group": "Cmcm", "property": "pair of antisites", "of": {"defect": "Co and Si on each other's sites", "charge": 0}, "method": {"name": "r²SCAN supercell, relaxed in a fixed cell", "program": "our DFT code", "known_error": "It wasn't checked against measurement; in our tests larger cells changed it by up to 0.52 eV, and may change it by more where the two atoms aren't neighbours or leave their sites."}, "notes": ["Two nearby atoms of unlike elements, from among Co, Er and Si, were exchanged in a supercell of 72 atoms that repeats every 10.0 Å, and all atoms were relaxed in the fixed cell.", "An element's sites are numbered in the order in which the structure lists them.", "The remaining notes are on the crystal's structure and ground state.", "Er is calculated as trivalent, with its 4f electrons held in the core, so their moment and levels are left out. Its PAW file is pslibrary's, regenerated with an added f projector that was set by agreement with VASP.", "r²SCAN puts the magnetic metals Cr, Fe and Co too low in energy beside many of their compounds, so one that has been made can seem unstable, most of all where that element is among its competing phases."], "structure": {"cell": {"a": 3.967, "b": 16.171, "c": 3.924}, "sites": [["Er", "4c", 0, 0.109, 0.25], ["Co", "4c", 0, 0.3218, 0.25], ["Si", "4c", 0, 0.4574, 0.25], ["Si", "4c", 0, 0.7501, 0.25]], "relaxed_in": "r²SCAN", "starting_structure": "a calculated one from the Materials Project"}, "values": {"energy_to_exchange_two_nearby_atoms_eV": 0.67}, "ground_state": {"method": "r²SCAN", "program": "our DFT code", "energy_above_hull_meV_per_atom": 2, "magnetic_order_without_4f_moments": "none"}, "notes_on_the_results": {"notes": ["The cheapest pair that stays exchanged is Co–Si1 (2.19 Å), whose exchange takes 0.67 eV.", "The mean distance to the atoms that were nearest to each site goes from 2.27 to 2.45 Å with Si on Co's site (1 Co and 4 Si, which end at 2.15 to 2.55 Å) and from 2.33 to 2.19 Å with Co on Si1's site (3 Si).", "The final run's finer k-points raised the swap's energy by 0.08 eV, which is included. A learned potential (PET-OMat) gave DFT its first guesses, and found no other low minimum by pushing the atoms around this pair, leaving aside any in which it goes back. Also relaxed: Er–Si2 (4.95 Å) from its first guess, 5.29 eV higher; Er–Si2 (4.95 Å) from a pushed guess, 5.33 eV higher; Er–Si2 (4.98 Å), 5.34 eV higher. Co–Er (3.44 Å), Er–Si1 (3.15 Å), Er–Si2 (3.01 Å) and Er–Si2 (3.02 Å) don't count, since on relaxing one of the two atoms goes back to its own site. Further pairs were relaxed only with that potential, which puts Co–Si2 (2.28 Å), Co–Si2 (2.30 Å), Er–Si1 (2.99 Å) and Co–Er (3.01 Å) higher, though it can misrank them."]}, "run_times": {"this_property": ["The learned potential PET-OMat, relaxations of a supercell with an antisite pair, 2 runs (72 atoms): 42 s (9 defect positions) and 87 s (2 defect positions) on 16 vCPUs.", "Our DFT code, r²SCAN relaxation in a fixed cell, 11 runs (72 atoms, 16 k-points): from 39 s (5 steps) to 3.6 min (spin-polarised, 5 steps) on 16 vCPUs (AMD EPYC), summing to 20 min.", "Our DFT code, r²SCAN single point, 21 runs: from 10 s (8 atoms, 1,152 k-points) to 12 min (72 atoms, 128 k-points, spin-polarised) on 16 vCPUs (AMD EPYC), summing to 57 min.", "Our DFT code, r²SCAN single point (8 atoms, 144 k-points): 11 s on 4 vCPUs (AMD EPYC).", "Together these used 21 vCPU-hours.", "Its runs, timed or not, include those on the perfect crystal."]}}